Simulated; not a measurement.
{"formula": "Ba5Bi3", "space_group": "P6_3/mcm", "property": "phonon spectrum", "method": {"name": "harmonic phonons by finite displacements in r²SCAN+rVV10", "program": "The DFT code for the forces and phonopy 4.13 for the interpolation, with our own scripts for the force constants and sums", "known_error": "In our tests of r²SCAN on magnetic insulators, mostly with a U, the highest optical frequency at Γ, without any longitudinal shift, was typically 1% from the measured one and at worst 35% (17 crystals), and the entropy, which lacks the spins' part, up to 22% too low (4)."}, "notes": ["Those differ slightly, which adds to the error of any difference between the runs, and can by itself fail a check.", "The force constants are from frozen waves at 4 distinct wavevectors, on a superlattice that is at least 15 Å across. The softest waves were calculated again with more k-points.", "The band gap in r²SCAN+rVV10 is too small for Born charges, so the LO–TO splitting is left out near Γ, and the top of each band of modes may be too low. So may the highest frequency, and any gap between the bands may be too wide or not be real.", "The sums over the modes are given whether or not the crystal survives to each temperature, and leave out anharmonicity, thermal expansion and the spins' part.", "An instability between the calculated wavevectors could be missed, as could a weak one to a uniform strain.", "The Debye temperature is that of a Debye spectrum with the same mean frequency, and can lie far from the usual one, which rests on the sound waves.", "The dispersion's lines are in the reciprocal axes of the conventional cell, and run from Γ up to the wave that doubles the primitive cell. A point with * is interpolated, which is least sure for the lowest branches, and can make a real mode imaginary. Without the LO–TO splitting, its longitudinal modes may be too low at ζ = 0, and any interpolated point is less sure.", "The vibrations are calculated without spin–orbit coupling, which can shift them with such heavy atoms.", "The remaining notes are on the crystal's structure and ground state.", "Without spin–orbit coupling, the gap in r²SCAN+rVV10 of a compound of Pb, Bi or Po can be far wider than the real one, as it is in PbTe and Bi₂Te₃.", "With spin–orbit coupling a gap in r²SCAN+rVV10 is usually too narrow, so it needn't be nearer the real one than the gap without.", "r²SCAN+rVV10 can choose the wrong magnetic order, or give one to a crystal that really has none."], "caution": "Some of these results are doubtful; see the notes after them.", "values": {"has_imaginary_modes": false, "highest_frequency_cm-1": 117, "optical_frequencies_at_gamma_cm-1": [15, 15, 28, 39, 39, 47, 47, 47, 47, 49, 49, 51, 51, 52, 52, 58, 60, 65, 66, 66, 67, 67, 67, 68, 70, 70, 72, 75, 75, 78, 78, 83, 83, 85, 85, 87, 87, 93, 100, 105, 105, 111, 112, 112, 112], "frequencies_at_zone_boundary_cm-1": {"M": [13, 26, 30, 31, 33, 33, 34, 35, 37, 44, 45, 46, 50, 50, 54, 56, 56, 58, 60, 60, 60, 61, 62, 62, 64, 64, 66, 66, 66, 68, 70, 72, 74, 81, 82, 83, 88, 90, 93, 97, 98, 99, 103, 106, 110, 112, 115, 116], "L": [31, 31, 31, 31, 32, 32, 44, 44, 45, 45, 47, 47, 49, 49, 51, 51, 54, 54, 59, 59, 61, 61, 63, 63, 67, 67, 67, 67, 68, 68, 77, 77, 82, 82, 83, 83, 90, 90, 92, 92, 93, 93, 101, 101, 110, 110, 112, 112], "A": [31, 31, 31, 31, 37, 37, 37, 37, 40, 40, 46, 46, 46, 46, 54, 54, 58, 58, 58, 58, 61, 61, 64, 64, 66, 66, 66, 66, 78, 78, 79, 79, 79, 79, 85, 85, 85, 85, 86, 86, 100, 100, 104, 104, 108, 108, 108, 108]}, "dispersion_cm-1": {"(ζ, 0, 0)": {"ζ = 0": [0, 0, 0, 15, 15, 28, 39, 39, 47, 47, 47, 47, 49, 49, 51, 51, 52, 52, 58, 60, 65, 66, 66, 67, 67, 67, 68, 70, 70, 72, 75, 75, 79, 79, 83, 83, 85, 85, 87, 87, 93, 100, 105, 105, 111, 111, 111, 112], "ζ = 1/4*": [11, 17, 19, 22, 29, 29, 37, 38, 42, 43, 44, 49, 49, 52, 52, 53, 54, 55, 59, 60, 61, 63, 63, 64, 65, 66, 67, 68, 70, 71, 72, 75, 76, 81, 82, 83, 85, 89, 90, 91, 94, 101, 103, 108, 108, 112, 113, 114], "ζ = 1/2": [13, 26, 30, 31, 33, 33, 34, 35, 37, 44, 45, 46, 50, 50, 54, 56, 56, 58, 60, 60, 60, 61, 62, 62, 64, 64, 66, 66, 66, 68, 70, 72, 74, 81, 82, 83, 88, 90, 93, 97, 98, 99, 103, 106, 110, 112, 115, 116]}, "(ζ, ζ, 0)": {"ζ = 0": [0, 0, 0, 15, 15, 28, 39, 39, 47, 47, 47, 47, 49, 49, 51, 51, 52, 52, 58, 60, 65, 66, 66, 67, 67, 67, 68, 70, 70, 72, 75, 75, 79, 79, 83, 83, 85, 85, 87, 87, 93, 100, 105, 105, 111, 111, 111, 112], "ζ = 1/3*": [14, 30, 30, 35, 35, 35, 35, 35, 39, 39, 40, 43, 50, 50, 58, 58, 58, 59, 59, 59, 60, 61, 64, 64, 65, 65, 66, 66, 67, 68, 69, 69, 72, 76, 79, 79, 93, 93, 94, 99, 99, 102, 102, 104, 108, 108, 117, 117], "ζ = 1/2": [13, 26, 30, 31, 33, 33, 34, 35, 37, 44, 45, 46, 50, 50, 54, 56, 56, 58, 60, 60, 60, 61, 62, 62, 64, 64, 66, 66, 66, 68, 70, 72, 74, 81, 82, 83, 88, 90, 93, 97, 98, 99, 103, 106, 110, 112, 115, 116]}, "(0, 0, ζ)": {"ζ = 0": [0, 0, 0, 15, 15, 28, 39, 39, 47, 47, 47, 47, 49, 49, 51, 51, 52, 52, 58, 60, 65, 66, 66, 67, 67, 67, 68, 70, 70, 72, 75, 75, 79, 79, 83, 83, 85, 85, 87, 87, 93, 100, 105, 105, 111, 111, 111, 112], "ζ = 1/4*": [17, 17, 23, 24, 24, 39, 39, 39, 46, 46, 46, 46, 46, 46, 50, 53, 53, 55, 57, 64, 65, 65, 65, 66, 66, 66, 66, 66, 70, 76, 76, 77, 82, 82, 82, 82, 84, 86, 86, 86, 93, 100, 106, 106, 109, 110, 111, 111], "ζ = 1/2": [31, 31, 31, 31, 37, 37, 37, 37, 40, 40, 46, 46, 46, 46, 54, 54, 58, 58, 58, 58, 61, 61, 64, 64, 66, 66, 66, 66, 78, 78, 79, 79, 79, 79, 85, 85, 85, 85, 86, 86, 100, 100, 104, 104, 108, 108, 108, 108]}}, "density_of_states": {"bin_width_cm-1": 10, "percent_of_modes": [0, 1, 5, 9, 13, 13, 18, 9, 10, 7, 8, 6]}, "mean_frequency_cm-1": 67, "mean_frequency_by_element_cm-1": {"Ba": 69, "Bi": 62}, "debye_temperature_of_the_mean_frequency_K": 128, "widest_gap_cm-1": 0, "zero_point_energy_meV_per_atom": 12.4, "vibrational_free_energy_meV_per_atom": {"50 K": 9, "100 K": -2, "200 K": -42, "298 K": -93, "600 K": -297, "1000 K": -628}, "vibrational_entropy_J_per_K_mol_atoms": {"50 K": 14.6, "100 K": 29.1, "200 K": 45.6, "298 K": 55.4, "600 K": 72.8, "1000 K": 85.5}, "isochoric_heat_capacity_J_per_K_mol_atoms": {"50 K": 18.3, "100 K": 22.9, "200 K": 24.4, "298 K": 24.7, "600 K": 24.9, "1000 K": 24.9}, "isochoric_specific_heat_at_298_K_J_per_g_K": 0.15, "mean_on_site_force_constant_N_per_m": {"Ba": 44, "Bi": 54}, "rms_displacement_along_one_axis_at_298_K_Å": {"Ba": 0.148, "Bi": 0.122}, "rms_displacement_along_one_axis_at_0_K_Å": {"Ba": 0.047, "Bi": 0.039}, "rms_displacement_by_axis_at_298_K_Å": {"Ba": {"c": 0.179, "perpendicular to c": 0.13}, "Bi": {"c": 0.148, "perpendicular to c": 0.107}}}, "structure": {"cell": {"a": 10.195, "c": 7.842}, "sites": [["Ba", "4d", "1/3", "2/3", 0], ["Ba", "6g", 0.2544, 0, 0.25], ["Bi", "6g", 0.6092, 0, 0.25]], "relaxed_in": "r²SCAN+rVV10", "starting_structure": "a calculated one from the Materials Project"}, "ground_state": {"method": "r²SCAN+rVV10", "program": "dft", "energy_above_hull_meV_per_atom": 0, "magnetic_order": "ferromagnetic", "kind_of_order_is_decided_in_this_method": false}, "notes_on_the_results": {"notes": ["With so small a gap the electrons are smeared by 0.15 eV, as a metal's are, which can put some of them across it.", "The zone's boundary is listed only where a wave doubles the cell. The softest mode there has 89% of its kinetic energy on Ba and 11% on Bi, and moves the atoms mostly along c. Ba moves furthest.", "The spectrum has no gap wider than 6 cm⁻¹.", "The forces are those of its calculated ferromagnetic order at 0 K.", "The remaining notes are on the crystal's structure and ground state.", "The magnetic order is undecided, since a rougher run with opposed spins, which are slight within the atomic spheres, ended near or below parallel spins and wasn't followed up."]}, "run_times": {"this_property": ["r²SCAN+rVV10 single point, 4 runs (spin-polarised): from 58 s (16 atoms, 288 k-points) to 22 min (32 atoms, 144 k-points) on 16 vCPUs (AMD EPYC), summing to 51 min.", "r²SCAN+rVV10 single point, 5 runs (32 atoms, 144 k-points, spin-polarised): 7.4 to 9.3 min each on 32 vCPUs (AMD EPYC), summing to 41 min.", "r²SCAN+rVV10 single point, 10 runs (spin-polarised): from 63 s (16 atoms, 480 k-points) to 22 min (32 atoms, 144 k-points) on 16 vCPUs, summing to 74 min.", "r²SCAN+rVV10 single point, 7 runs (32 atoms, 144 k-points, spin-polarised): 5.2 to 18 min each on 32 vCPUs, summing to 63 min.", "r²SCAN+rVV10 single point, 8 runs (32 atoms, 240 k-points, spin-polarised): 30 to 97 min each on 32 vCPUs, summing to 7.9 h.", "phonopy, phonon spectrum and thermal properties from given force constants (16 atoms): 2 s on 4 vCPUs (Intel Xeon).", "phonopy, phonon density of states from given force constants (16 atoms): 1 s on 4 vCPUs (Intel Xeon).", "phonopy, phonon dispersion from given force constants (16 atoms): 2 s on 4 vCPUs (Intel Xeon).", "Together these used 342 vCPU-hours."]}}